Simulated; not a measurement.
{"formula": "Ca3SbP", "space_group": "C2/m", "property": "spin–orbit splittings at the band edges", "method": {"name": "r²SCAN with spin–orbit coupling", "program": "dft", "known_error": "In our tests on 11 semiconductors with no atom heavier than tellurium, r²SCAN's split-off energies were typically 5% under the measured ones (in Carrier and Wei, arXiv:cond-mat/0403409), while its gaps are usually too narrow, and its spin splittings have had only one test against measurement (Sakano et al., arXiv:1205.3005)."}, "notes": ["The bands, and so the gap, were made self-consistent with spin–orbit coupling, with no atom moved.", "The crystal has an inversion, which with time reversal keeps every level twofold, so no band's spins are split.", "Coordinates of k are in the reciprocal axes of the conventional cell.", "The remaining notes are on the crystal's structure and ground state.", "Without spin–orbit coupling, a narrow gap in r²SCAN+rVV10 of a compound of Sb, Te, Hg or Tl can be too wide as well as too narrow."], "caution": "The crystal's structure or ground state is in some doubt; see the notes after the results.", "values": {"r²SCAN_gap_without_the_coupling_eV": 0.98, "r²SCAN_gap_with_the_coupling_eV": 0.96, "valence_top_at": "Γ", "conduction_bottom_at": "zone-boundary point k = (0.5, 0.5, −0.5)", "valence_spin_splitting_meV": 0, "valence_spin_splitting_coefficient_α_eV_Å": 0, "conduction_spin_splitting_meV": 0, "conduction_spin_splitting_coefficient_α_eV_Å": 0}, "structure": {"cell": {"a": 15.674, "b": 4.738, "c": 8.159, "beta": 112.72}, "sites": [["Ca", "2a", 0, 0, 0], ["Ca", "2c", 0, 0, 0.5], ["Ca", "4i", 0.2533, 0, 0.3198], ["Ca", "4i", 0.3567, 0, 0.041], ["Sb", "4i", 0.4081, 0, 0.7066], ["P", "4i", 0.1639, 0, 0.8139]], "relaxed_in": "r²SCAN+rVV10", "starting_structure": "a calculated one from the Alexandria database"}, "ground_state": {"method": "r²SCAN+rVV10", "program": "dft", "energy_above_hull_meV_per_atom": 47, "magnetic_order": "none"}, "notes_on_the_results": {"notes": ["Without the coupling, neither edge is a threefold level that lies clear of the other bands, so no split-off energy is given.", "The remaining notes are on the crystal's structure and ground state.", "The crystal lies 47 meV per atom above another structure of this formula, one from Alexandria in space group Pnma."]}, "run_times": {"this_property": ["r²SCAN single point, 2 runs (10 atoms): 9 s (36 k-points) and 18 s (160 k-points) on 4 vCPUs (Intel Xeon).", "r²SCAN single point with band energies (10 atoms, 36 k-points, bands at 86 k-points): 5 s on 16 vCPUs (AMD EPYC).", "r²SCAN single point with band energies, 2 runs (10 atoms, 36 k-points): 9 s (bands at 15 k-points) and 18 s (bands at 27 k-points) on 4 vCPUs (Intel Xeon).", "r²SCAN+SOC single point with band energies (10 atoms, 36 k-points, with a search for the band edges over many further k-points): 7 s on 16 vCPUs (AMD EPYC).", "Together these used 6.8 vCPU-minutes."]}}